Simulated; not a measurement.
{"title": "Selective deposition: MoO₂Cl₂ [dichlorodioxomolybdenum] on a layer of the inhibitor phenol on amorphous SiO₂ with 4.1 OH per nm²", "layer": {"each_molecule_binds_by": "phenol + OH* → C₆H₅O* + H₂O", "molecules_in_the_full_cell": 6, "molecules_per_nm2": 4.1, "note": "The layer is taken as given here, whether or not it would form and last at a process's temperature."}, "notation": "A star marks what is bound to the surface, and an inhibitor's group is written as its formula in square brackets.", "series": [{"series": "Selective deposition: MoO₂Cl₂ [dichlorodioxomolybdenum] on a layer of phenol on each surface", "what_changes": "the surface"}, {"series": "Selective deposition: each precursor on a layer of phenol on amorphous SiO₂ with 4.1 OH per nm²", "what_changes": "the precursor"}, {"series": "Selective deposition: MoO₂Cl₂ [dichlorodioxomolybdenum] on a layer of each inhibitor on amorphous SiO₂ with 4.1 OH per nm²", "what_changes": "the inhibitor"}], "method": {"slab": "The slab was cut from a glass that the learned potential PET-MAD-S 1.6 quenched from the melt, and that r²SCAN+rVV10 relaxed to zero stress. Its lower part is held, and the cut bonds there are capped with H or OH. That potential chose which silanols to condense, and annealed the top, and r²SCAN+rVV10 then chose among several forms. Learned potentials proposed the layer's packing. For this record DFT relaxed all but the 34 held atoms of the slab's 161 (Si₂₉C₃₆H₃₆O₆₀), in a periodic cell of 12.05 by 12.04 Å at 91° (1.45 nm²) that is 32.5 Å high. Those atoms and that height are the full layer's.", "dft": "Plane-wave PAW DFT, with a cutoff of 540 eV (around which the plane waves fade out), the Γ point alone, Gaussian smearing of 0.01 eV and a dipole correction. Each gas is one molecule in a box, at the same cutoff. Structures were converged on r²SCAN+rVV10's own forces, to 0.05 eV/Å, or at worst 0.1, unless a doubt says otherwise, by our optimiser, in which a learned potential only chooses the next point. Each energy is then a single point with a search for lower electronic states, magnetic ones included. The values in HSE06-D3(BJ), optB88-vdW, rev-vdW-DF2 and ωB97M-V are such single points on r²SCAN+rVV10's structures, and not those methods' own minima or saddles.", "search": "The structures were proposed by the potential PET-MAD (PET-MAD-S 1.6, learned from r²SCAN without spin), with D3(BJ) added. For binding, the whole precursor was dropped on the layer from up to 32 starts, and the lowest were briefly annealed with the layer. A reaction's own start counts as bound too, unless the potential's way in to it has a hump that would hinder it. A lower start behind such a hump is noted, or listed as a reaction if it binds by over 1.8 eV. Each search's energies count from the lowest, in DFT, of a few forms of the layer alone, among them any lower one that it had itself made. These reactions were searched, unless a note says otherwise: up to three sorts with the face itself, at the roomiest places that the layer leaves, and the likeliest of a few sorts of attack on the inhibitor. For each, the precursor was lowered into the layer from up to 32 starts, held with its bonds half made, and annealed. The lowest structures were climbed to saddles, or scanned along those bonds. Where the top was low, the precursor was also drawn back out by stages, to look for a higher point on its way in. DFT then converged the best path's top and its products, but didn't follow the path between them. A saddle has a negative curvature in DFT along the reacting bonds, and may have soft unstable motions besides. Where none was reached, the top is a structure that springs held, without the springs' energy, which can lie above or below the true saddle. Where the way in has a top too, the values are for the one whose free energy at 500 K is estimated to be higher, and each rate takes whichever is higher by its own method and temperature. A second learned potential also annealed some of the best structures, and its structure is used where DFT found that clearly lower. A lower pose or path, or another reaction altogether, may exist.", "states": "All of these are r²SCAN+rVV10's, unless a key names another method. An atom's number is its place in the cell, and a bonded neighbour is any atom within about 1.3 times the sum of the covalent radii, which at a saddle can be a mere contact. Energies count from the surface before the step, with any arriving gas far away. A slab's gap and edges are those of the whole thin slab at its k-points, surface states and underside included, so they aren't the material's own. The dipole is the whole cell's, and is positive where its positive end is on top. The room above a site is the mean distance to the inhibitors' nearest heavy atom from points 1.5, 3 and 4.5 Å above it, each counted up to 6 Å. Positions are those of the precursor and the atoms that hold it, with the vacuum along +z.", "rates": "Rates are by transition-state theory, from each named method's energies on r²SCAN+rVV10's structures, with a value for each temperature. The spread is the range of the methods' logarithms. rev-vdW-DF2 and optB88-vdW are close kin, so their agreement shows little. Gases are ideal, with their translation, rigid rotation, symmetry number and spin. Calculated vibrations are r²SCAN+rVV10's harmonic ones, of the whole molecule and of the surface's light atoms that it engages. A small imaginary one counts as real, and any under 50 cm⁻¹ is raised to that. Estimated vibrations come from a rule of ours, which turns a gas's rigid motions into soft vibrations and is fitted to calculated ones, so their prefactors are only typical ones. On 919 calculated states, most of them outside that fit, it misses the free energy's thermal part by 12% on average (about 13-fold in a rate at 280 °C), and by far more with bulky ligands, so it's shifted to match a like calculated state where there is one. Every site is taken to cover 0.2 nm², to match the calculated one, to ignore its neighbours and to trap each molecule that strikes it while it's empty. Desorption follows from that by detailed balance. “At once” marks a constant over kT/h, about 10¹³ s⁻¹, where this theory fails and no spread is given. A reaction's rate is how fast an unreacted site is converted for good, if that were its only reaction. A product can fall back until its by-product leaves, or until a further step uses it up, which is assumed to take a second. Only the time that a site spends unreacted is counted, so a rate can exceed that step's. The rate includes the wait for a molecule, so it can't exceed the collisions, and methods that all reach that limit may still differ on the barrier. Tunnelling, other conformers and a weakly bound molecule's free gliding are left out, so the spread isn't the whole error. These are single steps on an ideal face, and not rates of growth."}, "known_errors": ["This method's transition states missed our check against measurements: r²SCAN+rVV10 put 18 of 19, mostly of small molecules on silicon and metals, lower against the gas than experiments do, and was off by 0.38 eV on average (76% of their mean size, or 3.7 decades in a rate at 250 °C), and rev-vdW-DF2 by 0.30 eV (59%). A second check judged r²SCAN+rVV10's mean errors by pass marks that we fixed beforehand. Its measurements are mostly of small molecules, and its desorptions mostly of weakly bound ones, near 200 K. The 55 free-energy barriers to desorption from metals were 22% off, mostly too high, which passes, but is no better than guessing one value for all (rev-vdW-DF2 was 30% off, mostly too low, and misses). Without Au and Ag r²SCAN+rVV10's error is 32%, which would miss. The 31 on bare oxides and graphite were 18% off, which passes (rev-vdW-DF2 was 29% off, and misses). The 20 prefactors of desorption were 1.5 decades off, mostly too high, which only just passes, but is no better than guessing one value for all. The 16 free-energy barriers to a first reaction on metals were 26% off, mostly too low, which misses (rev-vdW-DF2 was 26% off, mostly too low, and misses). The 14 free-energy barriers to a layer's decomposition on metals were 51% off, mostly too high, which misses, and is no better than guessing one value for all (rev-vdW-DF2 was 50% off, and misses). The worst was four times too high, in a perfect layer that left its fragments no free site, and 3 more layers gave no value. The 10 chances that a precursor reacts at a collision were 4.2 decades off, too high in 8, which misses, and is no better than guessing one value for all (rev-vdW-DF2 was 4.0 decades off, too high in 8, and misses). About half of those references are our estimates from the dose that saturates a face, whereas the calculation is for its best site. The 12 chances that H₂ or CH₄ reacts at a collision with a metal were 1.6 decades off, too high in 12, which passes (rev-vdW-DF2 was 1.0 decades off, too high in 10, and passes). The 43 full layers' densities were 27% off, which misses. On metals the outcome was right for 42 of 43 molecules that react on heating, and 18 of 27 that leave whole, which misses. Another 5 of its slowest cases hadn't ended. No rate was checked for a precursor of Mo, Ru or Hf, on a native oxide, or for any precursor on a layer.", "The layer is one packing in a small periodic cell, on an ideal slab, and a missing molecule repeats in every cell. A real layer has a range of gaps, and boundaries and dirt, and can spread aside to make room. A co-reactant can also change it, as by hydrolysing a silane's remaining ligands. So these numbers don't say whether a real film grows. No barrier in a layer has been checked against a measurement.", "Forty cases on layers were searched again, from another seed and with twice the effort. In r²SCAN+rVV10, 76 bound states moved by 0.06 eV on average (5% of the binding), and three were lower by 0.2 to 0.9 eV. 126 reactions' tops moved by 0.15 eV (13% of their mean distance from the gas's level): 12 were lower by 0.2 to 1.3 eV, and 14 higher by 0.2 to 1.0. So the fastest rate at 250 °C moved over a hundredfold on 17 of 75 faces. Both searches share their potentials and their rules for sites, and can miss the same path.", "Outside the rates, energies are electronic ones, extrapolated to no smearing, with no zero-point, thermal or entropy terms and no spin–orbit coupling. They hold for this slab and coverage, and the slab's size wasn't varied for this case.", "These are calculated steps on ideal slabs, and no forecast of whether or where a film grows, even where the methods agree. A rule that we built on such steps called 22 of 50 published cases of selective deposition rightly (44%), where always saying “no selectivity” gets 25.", "The SiO₂ slab isn't in its lowest form. The values here count from the slab as it was prepared, unless they say otherwise."], "doubts": ["This is one patch of 1.5 nm² of one glass, whose sites differ from each other and from other patches'. It has strained small rings, and hollows about 5 Å deep."], "on_the_full_layer": {"the_layer_alone": {"room_above_the_roomiest_site_Å": 3.0, "gap_eV": {"r²SCAN+rVV10": 4.21, "HSE06-D3(BJ)": 4.86}, "band_edges_from_the_vacuum_eV": {"r²SCAN+rVV10": {"highest_filled": -5.48, "lowest_empty": -1.27}, "HSE06-D3(BJ)": {"highest_filled": -5.88, "lowest_empty": -1.02}}, "dipole_e_Å": -0.05}, "binding": {"value": {"quantity": "adsorption energy of the whole precursor, which is negative where it binds", "eV": {"r²SCAN+rVV10": -0.49, "HSE06-D3(BJ)": -0.62, "optB88-vdW": -0.61, "rev-vdW-DF2": -0.39}, "agreement": "The slab's 4 methods with dispersion agree on the sign, and span 0.23 eV, or 47% of r²SCAN+rVV10's value."}, "held_by": "no bond or hydrogen bond, going by distances", "shortest_distances_Å": {"its Mo to an inhibitor's H": 3.19}, "height_of_its_Mo_above_the_undisturbed_layer's_highest_heavy_atom_Å": -0.5, "bader_charge_of_the_bound_molecule_e": -0.02}, "reactions": [{"sort": "an attack at the O that anchors the inhibitor, with a ligand going to the face's Si", "equation": "[C₆H₅O]* + MoO₂Cl₂ → Cl* + [C₆H₅O]MoO₂Cl"}], "not_searched": ["The layer leaves no site for exchange of its Cl with the face's O–H."], "rates": {"celsius": [250, 400, 550], "gas_pressure_Pa": 10, "log10_collisions_with_a_site_per_second": [4.2, 4.2, 4.1], "the_whole_molecule": {"vibrations": "estimated", "entropy_of_adsorption_J_per_mol_K_at_400_C_and_1_bar": -163, "desorption": {"log10_rate_constant_per_second": {"r²SCAN+rVV10": ["at once", "at once", "at once"], "rev-vdW-DF2": ["at once", "at once", "at once"], "optB88-vdW": [11.9, 12.9, "at once"], "HSE06-D3(BJ)": [11.9, 12.9, "at once"]}}, "log10_share_of_sites_taken_if_it_did_not_react": {"r²SCAN+rVV10": [-8.9, -9.7, -10.2], "rev-vdW-DF2": [-9.8, -10.5, -10.8], "optB88-vdW": [-7.7, -8.8, -9.4], "HSE06-D3(BJ)": [-7.6, -8.7, -9.4], "spread": [2.2, 1.8, 1.4]}}, "reactions": [{"equation": "[C₆H₅O]* + MoO₂Cl₂ → Cl* + [C₆H₅O]MoO₂Cl, where the inhibitor's group is in square brackets", "vibrations": "estimated", "over_its_transition_state_from_the_bound_molecule": {"log10_prefactor_per_second_at_400_C": 12.4, "arrhenius_activation_energy_eV_at_400_C": {"r²SCAN+rVV10": 2.09, "rev-vdW-DF2": 2.18, "optB88-vdW": 2.21, "HSE06-D3(BJ)": 2.28}, "log10_rate_constant_per_second": {"r²SCAN+rVV10": [-7.7, -3.3, -0.4], "rev-vdW-DF2": [-8.7, -4.0, -1.0], "optB88-vdW": [-8.9, -4.1, -1.1], "HSE06-D3(BJ)": [-9.6, -4.7, -1.6], "spread": [1.9, 1.4, 1.2]}}, "log10_reverse_rate_constant_per_second": {"r²SCAN+rVV10": [2.4, 4.8, 6.3], "rev-vdW-DF2": [1.0, 3.7, 5.4], "optB88-vdW": [1.9, 4.4, 6.0], "HSE06-D3(BJ)": [1.1, 3.8, 5.5], "spread": [1.4, 1.1, 0.9]}, "log10_chance_that_a_colliding_molecule_reacts_before_it_leaves": {"r²SCAN+rVV10": [-20.8, -17.1, -14.7], "rev-vdW-DF2": [-22.7, -18.6, -15.9], "optB88-vdW": [-20.8, -17.1, -14.7], "HSE06-D3(BJ)": [-21.4, -17.6, -15.1], "spread": [1.9, 1.5, 1.2]}, "log10_rate_per_site_per_second": {"r²SCAN+rVV10": [-16.6, -13.0, -10.6], "rev-vdW-DF2": [-18.5, -14.4, -11.8], "optB88-vdW": [-16.5, -12.9, -10.6], "HSE06-D3(BJ)": [-17.2, -13.4, -11.0], "spread": [2.0, 1.5, 1.2]}}]}}, "on_the_layer_with_one_molecule_missing": {"the_layer_alone": {"room_above_the_roomiest_site_Å": 3.2, "gap_eV": {"r²SCAN+rVV10": 4.45, "HSE06-D3(BJ)": 5.13}, "band_edges_from_the_vacuum_eV": {"r²SCAN+rVV10": {"highest_filled": -5.69, "lowest_empty": -1.24}, "HSE06-D3(BJ)": {"highest_filled": -6.12, "lowest_empty": -0.99}}, "dipole_e_Å": -0.01}, "binding": {"value": {"quantity": "adsorption energy of the whole precursor, which is negative where it binds", "eV": {"r²SCAN+rVV10": -0.58, "HSE06-D3(BJ)": -0.66, "optB88-vdW": -0.66, "rev-vdW-DF2": -0.43, "ωB97M-V": -0.6}, "agreement": "The slab's 5 methods with dispersion agree on the sign, and span 0.23 eV, or 40% of r²SCAN+rVV10's value."}, "held_by": "no bond or hydrogen bond, going by distances", "shortest_distances_Å": {"its O to the face's Si": 3.09}, "height_of_its_Mo_above_the_undisturbed_layer's_highest_heavy_atom_Å": -1.7, "bader_charge_of_the_bound_molecule_e": -0.05}, "reactions": [{"sort": "exchange of its Cl with the face's O–H", "equation": "O–H* + MoO₂Cl₂ → O–MoO₂Cl* + HCl"}, {"sort": "an attack at the O that anchors the inhibitor, with a ligand going to the face's Si", "equation": "[C₆H₅O]* + MoO₂Cl₂ → Cl* + [C₆H₅O]MoO₂Cl", "outcome": "DFT converged a saddle, which in the learned potential leads from the whole precursor to the products. On the way in between the inhibitors, the potential found no hump that lay above both its own top of the reaction and a level 1.1 eV under the gas.", "values": [{"quantity": "energy of the saddle, from the layer and the gas apart", "eV": {"r²SCAN+rVV10": 1.21, "HSE06-D3(BJ)": 1.31, "optB88-vdW": 1.22, "rev-vdW-DF2": 1.41, "ωB97M-V": 1.22}, "agreement": "The slab's 5 methods with dispersion agree on the sign, and span 0.20 eV, or 17% of r²SCAN+rVV10's value."}, {"quantity": "barrier, from the bound precursor to the saddle", "eV": {"r²SCAN+rVV10": 1.8, "HSE06-D3(BJ)": 1.97, "optB88-vdW": 1.87, "rev-vdW-DF2": 1.83, "ωB97M-V": 1.82}, "agreement": "The slab's 5 methods with dispersion span 0.17 eV, or 9% of r²SCAN+rVV10's value."}, {"quantity": "reaction energy with all the products on the surface, from the layer and the gas apart", "eV": {"r²SCAN+rVV10": 0.25, "HSE06-D3(BJ)": 0.24, "optB88-vdW": 0.25, "rev-vdW-DF2": 0.36, "ωB97M-V": 0.28}, "agreement": "The slab's 5 methods with dispersion agree on the sign, and span 0.12 eV, or 48% of r²SCAN+rVV10's value."}, {"quantity": "reaction energy with its last product in the gas, from the layer and the gas apart", "eV": {"r²SCAN+rVV10": 0.76, "HSE06-D3(BJ)": 0.84, "optB88-vdW": 0.93, "rev-vdW-DF2": 0.7, "ωB97M-V": 0.92}, "agreement": "The slab's 5 methods with dispersion agree on the sign, and span 0.23 eV, or 30% of r²SCAN+rVV10's value."}], "states": [{"state": "the reaction's top", "energy_eV": 1.21, "lengths_Å": {"Mo152–O92": 2.19, "Cl155–Si71": 2.58, "Mo152–Cl155": 2.53, "O92–Si71": 1.76}, "height_of_its_Mo_above_the_undisturbed_layer's_highest_heavy_atom_Å": -2.3, "bonded_neighbours_Å": {"Si71": "O65 1.62, O78 1.64, O66 1.65, O92 1.76, Cl155 2.58", "O92": "C93 1.40, Si71 1.76, Mo152 2.19", "Mo152": "O153 1.68, O154 1.69, O92 2.19, Cl156 2.26, Cl155 2.53", "Cl155": "Mo152 2.53, Si71 2.58"}, "bader_charges_e": {"Si71": 3.31, "O92": -1.36, "Mo152": 2.5, "Cl155": -0.65}, "gap_eV": {"r²SCAN+rVV10": 1.41, "HSE06-D3(BJ)": 2.13}, "dipole_e_Å": 0.0}, {"state": "the products on the surface", "energy_eV": 0.25, "lengths_Å": {"Mo152–O92": 1.88, "Cl155–Si71": 2.04, "Mo152–Cl155": 3.63, "O92–Si71": 5.08}, "height_of_its_Mo_above_the_undisturbed_layer's_highest_heavy_atom_Å": -0.3, "bonded_neighbours_Å": {"Si71": "O65 1.61, O78 1.61, O66 1.63, Cl155 2.04", "O92": "C93 1.38, Mo152 1.88", "Mo152": "O154 1.68, O153 1.69, O92 1.88, Cl156 2.28", "Cl155": "Si71 2.04"}, "bader_charges_e": {"Si71": 3.3, "O92": -1.1, "Mo152": 2.55, "Cl155": -0.79}, "gap_eV": {"r²SCAN+rVV10": 2.11, "HSE06-D3(BJ)": 2.82}, "dipole_e_Å": -0.24}, {"state": "the surface without what leaves", "energy_eV": 0.76, "lengths_Å": {"Cl155–Si71": 2.03}, "bonded_neighbours_Å": {"Si71": "O65 1.61, O78 1.62, O66 1.63, Cl155 2.03", "Cl155": "Si71 2.03"}, "bader_charges_e": {"Si71": 3.3, "Cl155": -0.79}, "gap_eV": {"r²SCAN+rVV10": 4.28, "HSE06-D3(BJ)": 4.95}, "dipole_e_Å": -0.03}]}], "rates": {"celsius": [250, 400, 550], "gas_pressure_Pa": 10, "log10_collisions_with_a_site_per_second": [4.2, 4.2, 4.1], "the_whole_molecule": {"vibrations": "estimated", "entropy_of_adsorption_J_per_mol_K_at_400_C_and_1_bar": -163, "desorption": {"log10_rate_constant_per_second": {"r²SCAN+rVV10": [12.2, "at once", "at once"], "rev-vdW-DF2": ["at once", "at once", "at once"], "optB88-vdW": [11.5, 12.6, "at once"], "HSE06-D3(BJ)": [11.4, 12.5, "at once"], "ωB97M-V": [12.0, 13.0, "at once"]}}, "log10_share_of_sites_taken_if_it_did_not_react": {"r²SCAN+rVV10": [-8.0, -9.0, -9.6], "rev-vdW-DF2": [-9.5, -10.2, -10.6], "optB88-vdW": [-7.2, -8.4, -9.2], "HSE06-D3(BJ)": [-7.2, -8.4, -9.1], "ωB97M-V": [-7.8, -8.9, -9.5], "spread": [2.3, 1.8, 1.5]}}, "reactions": [{"equation": "O–H* + MoO₂Cl₂ → O–MoO₂Cl* + HCl"}, {"equation": "[C₆H₅O]* + MoO₂Cl₂ → Cl* + [C₆H₅O]MoO₂Cl, where the inhibitor's group is in square brackets", "vibrations": "estimated", "over_its_transition_state_from_the_bound_molecule": {"log10_prefactor_per_second_at_400_C": 11.7, "log10_rate_constant_per_second": {"r²SCAN+rVV10": [-5.0, -1.3, 1.1], "rev-vdW-DF2": [-5.3, -1.6, 0.9], "optB88-vdW": [-5.8, -1.9, 0.6], "HSE06-D3(BJ)": [-6.7, -2.6, 0.0], "ωB97M-V": [-5.3, -1.5, 0.9], "spread": [1.7, 1.3, 1.1]}}, "log10_rate_per_site_per_second_if_it_were_the_only_reaction": {"r²SCAN+rVV10": [-13.0, -10.3, -8.5], "rev-vdW-DF2": [-14.8, -11.7, -9.7], "optB88-vdW": [-13.0, -10.3, -8.6], "HSE06-D3(BJ)": [-13.9, -11.0, -9.1], "ωB97M-V": [-13.1, -10.4, -8.6], "spread": [1.8, 1.4, 1.2]}}]}}, "run_times": ["annealing of the layer with the learned potential PET-MAD and D3(BJ), 2 runs (151 to 161 atoms): 545 to 603 s each on 16 vCPUs (AMD EPYC).", "search for the precursor's poses on the layer with the learned potential PET-MAD and D3(BJ), 2 runs (156 to 166 atoms): 604 to 981 s each on 16 vCPUs (AMD EPYC, Intel Xeon).", "search for the precursor's reaction in the layer with the learned potential PET-MAD and D3(BJ), 3 runs (156 to 166 atoms): 2,524 to 3,674 s each on 16 vCPUs (AMD EPYC, Intel Xeon).", "r²SCAN+rVV10 relaxation of a molecule in the DFT code, with the learned potential PET-MAD choosing the steps, 4 runs (2 to 16 atoms): 15 to 110 s each on 8 vCPUs (AMD EPYC).", "r²SCAN+rVV10 single point of a molecule in the DFT code, with a search for lower electronic states, 4 runs (2 to 16 atoms): 16 to 89 s each on 8 vCPUs (AMD EPYC).", "r²SCAN+rVV10 relaxation, with the learned potential PET-MAD choosing the steps, 18 runs (140 to 166 atoms): 54 to 317 s each on 16 vCPUs (AMD EPYC, Intel Xeon).", "anneals by molecular dynamics, and relaxations with a learned potential, and not DFT, 5 runs (156 to 166 atoms): 136 to 193 s each on one shared H100.", "r²SCAN+rVV10 single point, with a search for lower electronic states, 14 runs (140 to 166 atoms): 107 to 520 s each on 16 vCPUs (AMD EPYC, Intel Xeon).", "r²SCAN+rVV10 search for a saddle in the DFT code, with the learned potential PET-MAD choosing the steps, 3 runs (156 to 166 atoms): 116 to 263 s each on 16 vCPUs (AMD EPYC, Intel Xeon).", "rev-vdW-DF2 single point, with a search for lower electronic states, 3 runs (150 to 161 atoms): 51 to 119 s each on 16 vCPUs (AMD EPYC, Intel Xeon).", "optB88-vdW single point, with a search for lower electronic states, 3 runs (150 to 161 atoms): 50 to 272 s each on 16 vCPUs (AMD EPYC, Intel Xeon).", "HSE06-D3(BJ) single point, with a search for lower electronic states, 3 runs (150 to 161 atoms): 219 to 644 s each on 16 vCPUs (AMD EPYC, Intel Xeon).", "rev-vdW-DF2 single point of a molecule in the DFT code, with a search for lower electronic states, 4 runs (2 to 16 atoms): 15 to 35 s each on 8 vCPUs (AMD EPYC).", "optB88-vdW single point of a molecule in the DFT code, with a search for lower electronic states, 4 runs (2 to 16 atoms): 11 to 42 s each on 8 vCPUs (AMD EPYC).", "HSE06-D3(BJ) single point of a molecule in the DFT code, with a search for lower electronic states, 2 runs (2 to 5 atoms): 14 to 23 s each on 8 vCPUs (AMD EPYC).", "HSE06-D3(BJ) single point of a molecule in the DFT code, with a search for lower electronic states, 2 runs (16 atoms): 68 to 70 s each on 16 vCPUs (AMD EPYC, Intel Xeon).", "rev-vdW-DF2 single points on 4 structures in the DFT code, with a search for lower electronic states (166 atoms): 221 s on 16 vCPUs (AMD EPYC).", "optB88-vdW single points on 4 structures in the DFT code, with a search for lower electronic states (166 atoms): 440 s on 16 vCPUs (AMD EPYC).", "HSE06-D3(BJ) single points on 4 structures in the DFT code, with a search for lower electronic states (166 atoms): 1,691 s on 16 vCPUs (AMD EPYC).", "ωB97M-V single point, with a search for lower electronic states, 2 runs (150 to 151 atoms): 773 to 1,277 s each on 16 vCPUs (AMD EPYC, Intel Xeon).", "ωB97M-V single point of a molecule in the DFT code, with a search for lower electronic states, 2 runs (2 to 5 atoms): 35 to 38 s each on 8 vCPUs (AMD EPYC).", "ωB97M-V single point of a molecule in the DFT code, with a search for lower electronic states (16 atoms): 238 s on 16 vCPUs (Intel Xeon).", "rev-vdW-DF2 single points on 7 structures in the DFT code, with a search for lower electronic states (156 atoms): 752 s on 16 vCPUs (AMD EPYC).", "optB88-vdW single points on 7 structures in the DFT code, with a search for lower electronic states (156 atoms): 553 s on 16 vCPUs (AMD EPYC).", "HSE06-D3(BJ) single points on 7 structures in the DFT code, with a search for lower electronic states (156 atoms): 11,131 s on 16 vCPUs (Intel Xeon).", "a run of the DFT code that needed more memory (156 atoms): 2,044 s on 16 vCPUs (AMD EPYC).", "ωB97M-V single points on 7 structures in the DFT code, with a search for lower electronic states (156 atoms): 5,221 s on 32 vCPUs (AMD EPYC).", "r²SCAN+rVV10 force constants by finite differences in the DFT code, 2 runs (151 to 156 atoms): 260 to 665 s each on 16 vCPUs (AMD EPYC, Intel Xeon).", "r²SCAN+rVV10 force constants by finite differences in the DFT code (5 atoms): 143 s on 8 vCPUs (AMD EPYC)."]}